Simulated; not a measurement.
{"formula": "C8H7ClO2Ru", "space_group": "P2_1/c", "property": "Mössbauer parameters", "of": {"nucleus": "99Ru"}, "method": {"name": "r²SCAN+rVV10", "program": "dft", "known_error": "In our tests its isomer shifts missed 11 measured ones by 0.06 mm/s on average, of a range of 1.9."}, "notes": ["The parameters are for atoms at rest. Velocities are for the γ ray of 89.4 keV. The coupling is eQVzz, for the excited level's tabulated quadrupole moment Q of +231 mb (Stone, IAEA, INDC(NDS)-0833, 2021).", "The isomer shift is against Ru metal, from the density at the nucleus by a straight line that is fitted to the measured shifts of 11 sites. Four of those are complex ions, which we calculated in salts of our own choice. We haven't compared this nucleus's calculated couplings with measured ones.", "The remaining notes are on the crystal's structure and ground state.", "In a crystal of molecules, the gap in r²SCAN+rVV10 was typically 35 to 45% narrower than by G₀W₀ in our tests."], "values": {"sites": {"Ru": {"isomer_shift_mm_per_s": -0.26, "quadrupole_coupling_mm_per_s": 0.82, "Vzz_1e21_V_per_m2": 10.6, "asymmetry": 0.74, "Vzz_axis": "at 63° to its shortest bond (to C)"}}}, "structure": {"cell": {"a": 8.228, "b": 9.924, "c": 11.549, "beta": 111.76}, "sites": [["Ru", "4e", 0.2196, 0.2061, 0.495], ["H", "4e", 0.1805, 0.0009, 0.981], ["H", "4e", 0.2387, 0.7618, 0.7634], ["H", "4e", 0.2772, 0.1197, 0.8081], ["H", "4e", 0.3215, 0.6083, 0.8407], ["H", "4e", 0.3969, 0.6709, 0.7254], ["H", "4e", 0.3854, 0.0993, 0.2077], ["H", "4e", 0.4603, 0.7023, 0.0711], ["C", "4e", 0.0136, 0.2346, 0.5234], ["C", "4e", 0.1035, 0.1077, 0.3497], ["C", "4e", 0.2799, 0.0775, 0.9989], ["C", "4e", 0.3307, 0.1411, 0.907], ["C", "4e", 0.3557, 0.6988, 0.8016], ["C", "4e", 0.3878, 0.1298, 0.1186], ["C", "4e", 0.4701, 0.2672, 0.47], ["C", "4e", 0.4934, 0.7241, 0.3997], ["O", "4e", 0.0373, 0.4511, 0.7585], ["O", "4e", 0.1088, 0.7356, 0.4572], ["Cl", "4e", 0.289, 0.0023, 0.6164]], "relaxed_in": "r²SCAN+rVV10", "starting_structure": "a measured one from the Crystallography Open Database"}, "ground_state": {"method": "r²SCAN+rVV10", "program": "dft", "energy_above_hull_meV_per_atom": 187, "magnetic_order": "none"}, "notes_on_the_results": {"notes": ["By Löwdin's projections, Ru's d orbitals hold 6.97 electrons, and dxy + dx²−y² − (dxz + dyz)/2 − dz² is +0.26, with z along the axis of Vzz. These counts move charge from anions to cations, so they compare only between sites with like neighbours, and to about 0.03 electron. A positive imbalance makes Vzz more positive, but uneven p orbitals, which aren't counted, often outweigh it.", "The remaining notes are on the crystal's structure and ground state.", "Its volume ends 6% smaller than in the measured structure from which it began. The calculation leaves out thermal and zero-point expansion."]}, "run_times": {"this_property": ["r²SCAN+rVV10 single point with electric field gradients (76 atoms, 48 k-points): 19 s on 16 vCPUs (AMD EPYC).", "r²SCAN+rVV10 single point (76 atoms, 48 k-points): 84 s on 16 vCPUs (Intel Xeon).", "Together these used 27 vCPU-minutes."]}}